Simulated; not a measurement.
{"formula": "SrAl2TeO6", "space_group": "C2/c", "property": "refractive index and optical absorption", "method": {"name": "r²SCAN by independent particles, moved to HSE06's gap, without excitons, local fields, phonons or spin–orbit coupling", "program": "dft", "known_error": "In our tests on 54 crystals with direct gaps over 1.2 eV, it missed the refractive index measured below the gap by 3% on average, while Abbe numbers were about a quarter too high, and absorption near the edge was often only half the measured."}, "notes": ["Local fields, which are strong in a molecule or a molecular ion, would lower the index most along its bonds, and can halve the birefringence. If p, d or f levels of Te form a band edge, spin–orbit coupling mixes them, which can brighten a weak or forbidden transition, though not one that parity forbids, and can shrink the spread between polarisations.", "Coordinates of k are in the reciprocal axes of the conventional cell.", "The remaining notes are on the crystal's structure and ground state.", "The gap in r²SCAN is typically 20 to 30% too narrow, by our tests."], "structure": {"cell": {"a": 10.398, "b": 9.767, "c": 5.727, "beta": 106.48}, "sites": [["Sr", "4e", 0, 0.158, 0.25], ["Al", "8f", 0.2162, 0.0935, 0.7994], ["Te", "4e", 0, 0.6308, 0.25], ["O", "8f", 0.115, 0.2388, 0.6688], ["O", "8f", 0.1169, 0.3524, 0.1063], ["O", "8f", 0.1682, 0.0147, 0.0392]], "relaxed_in": "r²SCAN", "starting_structure": "a calculated one from the Alexandria database"}, "values": {"refractive_index_at_long_wavelengths": 1.8, "electronic_permittivity": 3.24, "refractive_index_at_589_nm": 1.83, "refractive_index_at_589_nm_by_polarisation": {"along b": 1.79, "at 20° from a": 1.81, "at 36° from c": 1.89}, "birefringence_at_long_wavelengths": 0.094, "birefringence_at_589_nm": 0.101, "abbe_number": 36, "onset_of_direct_absorption_at_1_per_μm_eV": 4.76, "onset_above_band_gap_eV": 0.05, "onset_of_direct_absorption_at_10_per_μm_eV": 4.8, "direct_absorption_at_589_nm_per_μm": 0, "efficiency_of_an_ideal_solar_cell_0.5_μm_thick_by_direct_absorption_percent": 0.0}, "ground_state": {"method": "r²SCAN", "program": "dft", "energy_above_hull_meV_per_atom": 50, "magnetic_order": "none"}, "notes_on_the_results": {"notes": ["Every transition is moved up by 0.89 eV, which makes the least direct gap 4.76 eV, as in HSE06. The band gap in HSE06 is 4.71 eV, and without phonons nothing is absorbed between the two.", "The transition across r²SCAN's least direct gap, at a point near k = (0.69, 0.05, 0.03), is weak: its Kane energy 2|p|²/m is 0.51 eV, as a mean over polarisations. The first transition at that point whose mean Kane energy is 1 eV or more lies 1.52 eV higher. But absorption is strong just above that gap, so the transition across the least direct gap doesn't describe the edge.", "Some polarisation reaches 1 per μm at 4.76 eV, and at 4.97 eV all of them do, a spread of 0.21 eV. The first polarisation lies nearly perpendicular to the bc plane and the last along b, 90° apart.", "Up to 12 eV, the mean ε₂, smoothed, has 5 peaks, of which the lowest in energy and the most prominent are 1.4 at 5.3 eV, 3.7 at 6.6 eV, 3.3 at 8.4 eV and 3.4 at 11.2 eV.", "The onsets share the error of HSE06's gap. In our tests on crystals other than halides to which it gave 4 to 6 eV, HSE06 missed 14 measured band gaps by 0.4 eV on average, nearly always too narrow, and 28 edges of absorption by as much, either way."]}, "run_times": {"this_property": ["HSE06 single point with band energies (20 atoms, 24 k-points, bands at 5 k-points): 24 s on 16 vCPUs (AMD EPYC).", "r²SCAN single point with independent-particle optics, 2 runs (20 atoms, 60 k-points): 24 s (1 k-point for the optics, 45 empty bands) and 6.1 min (70 empty bands) on 4 vCPUs (AMD EPYC).", "Together these used 32 vCPU-minutes."]}}